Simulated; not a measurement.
{"formula": "ThAs", "space_group": "Fm-3m", "property": "phonon-limited electrical resistivity", "method": {"name": "Harmonic phonons and their coupling to the electrons by linear response in PBEsol, with spin–orbit coupling, and then the Boltzmann equation, whose result our own script scales to the converged plasma energy", "program": "dft", "known_error": "In our tests on 16 heavy metals it gave 0.6 to 1.3 times the measured resistivities, and typically 0.85 times."}, "notes": ["The mesh of phonons stands for a supercell 13 Å wide. The electrons' smearing of 0.4 eV, with which the phonons were calculated, can hide a weak charge-density wave. For the sums over the Fermi surface, the phonons and their coupling were interpolated onto a much denser mesh.", "The wire is a square one along an edge of the cubic cell, whose walls scatter every electron diffusely. Wires in other directions may differ: in our two tests on cubic metals, they gave up to 7% more in NiAl, and about twice as much in ReO₃.", "In our tests on 19 superconductors, which were without spin–orbit coupling, λ in PBEsol missed the value inferred from experiment by a factor of 1.4 on average.", "It's in PBEsol since we don't run r²SCAN's linear response with spin–orbit coupling."], "caution": "Some of these results are doubtful; see the notes after them.", "structure": {"cell": {"a": 5.992}, "sites": [["Th", "4a", 0, 0, 0], ["As", "4b", 0.5, 0.5, 0.5]], "relaxed_in": "r²SCAN+rVV10", "starting_structure": "a measured one from the Crystallography Open Database"}, "values": {"resistivity_300K_microohm_cm": 15, "resistivity_rise_300K_percent_per_K": 0.35, "resistivity_77K_microohm_cm": 2.7, "resistivity_of_8nm_wire_along_best_of_three_axes_300K_microohm_cm": 24, "current_weighted_mean_free_path_300K_nm": 8.8, "drude_lifetime_300K_fs": 12, "electronic_thermal_conductivity_by_wiedemann_franz_300K_W_per_m_K": 50, "plasma_energy_eV": 5.3, "root_mean_square_fermi_speed_1e6_m_per_s": 0.63, "states_of_both_spins_at_fermi_level_per_eV_per_atom": 0.71, "electron_phonon_coupling_lambda": 0.31, "transport_electron_phonon_coupling": 0.37, "phonon_energy_below_which_half_of_the_transport_coupling_lies_meV": 12, "phonon_energy_below_which_half_of_the_resistivity_at_77K_lies_meV": 12}, "ground_state": {"method": "r²SCAN+rVV10", "program": "dft", "energy_above_hull_meV_per_atom": 0, "magnetic_order": "none"}, "notes_on_the_results": {"notes": ["The values aren't for the structure given, but for the one to which it relaxes again in PBEsol without dispersion forces or spin–orbit coupling, where its volume is 2.4% smaller.", "The density of states is averaged over much less than 0.1 eV, and a mean over that range differs from it.", "In μΩ cm, the resistivity is 1207 times the transport coupling, λ_tr, over the square of the plasma energy in eV, times 0.97 for how fully 300 K excites the phonons, and times 0.95 for the rest: the current favours the states that scatter least, and the bands change within kT of the Fermi level. The rise with temperature and the value at 77 K are by Ziman's formula, which at 77 K lay 10 to 80% above the full Boltzmann equation in our tests.", "The mean free path isn't scaled to the converged plasma energy, and its convergence with the mesh for the Fermi surface wasn't checked. With an eighth of the points on the mesh for the Fermi surface, the resistivity comes out within 1%, and the wire's differs by 1%. The full mesh's density of states is within 3% of the converged one. The phonons' own mesh wasn't refined. The phonons were calculated directly at none of the wavevectors that would double the primitive cell, so an instability there could be missed."]}, "run_times": {"this_property": ["PBEsol single point (2 atoms, 6×6×6 k-mesh): 5 s on 4 vCPUs (Intel Xeon).", "PBEsol relaxation, 2 runs (2 atoms): 8 s (12×12×12 k-mesh, 4 steps) and 8 s (16×16×16 k-mesh, 3 steps) on 4 vCPUs (Intel Xeon).", "PBEsol+SOC DFPT electron–phonon coupling with its ground state, Boltzmann resistivity and Eliashberg equations (2 atoms, 9×9×9 k-mesh, 3×3×3 q-mesh, 24×24×24 fine k- and q-mesh): 16 min on 16 vCPUs (Intel Xeon).", "Together these used 4.3 vCPU-hours."]}}